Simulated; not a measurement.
{"formula": "Ni2CoGe", "space_group": "I4/mmm", "property": "electric field gradients and quadrupole couplings", "method": {"name": "r²SCAN", "program": "our DFT code", "known_error": "In our tests on 74 crystals, none a known magnet or with a U, 83 quadrupole couplings lay typically 10% from the measured ones, but small ones can be far off, and in four salts with nearly degenerate d orbitals Fe's Mössbauer splittings were mostly 1.6 to 3 times too large."}, "notes": ["The gradients are for atoms at rest. Vzz is the tensor's principal value of largest size. A coupling is the size of eQVzz/h, for the isotope's tabulated quadrupole moment Q (Stone, IAEA, INDC(NDS)-0833, 2021). A site's number counts its element's sites in the structure's order.", "The gradients are those of the magnetic state, whose order, uneven filling of the orbitals or slight distortion can give a site a gradient or an asymmetry that the structure's symmetry forbids. Where it makes a site's atoms differ, the largest is given. An NQR line leaves out the hyperfine field of that order, which would split it.", "The remaining notes are on the crystal's structure and ground state.", "r²SCAN puts the magnetic metals Cr, Fe and Co too low in energy beside many of their compounds, so one that has been made can seem unstable, most of all where that element is among its competing phases.", "r²SCAN can give a metal moments that are too large, or that the real one lacks, and can choose the wrong order."], "caution": "Some of these results are doubtful; see the notes after them.", "structure": {"cell": {"a": 3.525, "c": 14.462}, "sites": [["Ni", "4c", 0, 0.5, 0], ["Ni", "4e", 0, 0, 0.1243], ["Co", "4d", 0, 0.5, 0.25], ["Ge", "4e", 0, 0, 0.3788]], "relaxed_in": "r²SCAN", "starting_structure": "a calculated one from the Alexandria database"}, "values": {"sites": {"Ni1": {"Vzz_1e21_V_per_m2": -4.28, "asymmetry": 0.48, "isotope": "61Ni", "quadrupole_coupling_size_MHz": 16.8, "highest_NQR_line_MHz": 8.7}, "Ni2": {"Vzz_1e21_V_per_m2": -3.05, "asymmetry": 0.0, "isotope": "61Ni", "quadrupole_coupling_size_MHz": 11.9, "highest_NQR_line_MHz": 5.97}, "Co": {"Vzz_1e21_V_per_m2": 0.54, "asymmetry": 0.0, "Vzz_axis": "along c", "isotope": "59Co", "quadrupole_coupling_size_MHz": 5.48, "highest_NQR_line_MHz": 1.17}, "Ge": {"Vzz_1e21_V_per_m2": -0.32, "asymmetry": 0.0, "isotope": "73Ge", "quadrupole_coupling_size_MHz": 1.53, "highest_NQR_line_MHz": 0.255}}}, "ground_state": {"method": "r²SCAN", "program": "our DFT code", "energy_above_hull_meV_per_atom": 75, "magnetic_order": "ferromagnetic", "kind_of_order_is_decided_in_this_method": false}, "notes_on_the_results": {"notes": ["By Löwdin's projections, Co's d orbitals hold 7.80 electrons, and dxy + dx²−y² − (dxz + dyz)/2 − dz² is −0.02, with z along the axis of Vzz. These counts move charge from anions to cations, so they compare only between sites with like neighbours, and to about 0.03 electron. A positive imbalance makes Vzz more positive, but uneven p orbitals, which aren't counted, often outweigh it.", "The gradient at Ni1 and Ni2 is less sure than the known error says. In our repeats of gradients over 0.3 × 10²¹ V/m² that passed our other checks, our DFT code's and VASP's sizes differed by over a quarter at 17 of 48 sites of Ni and 12 of 44 of Ir, against 4% of all others.", "At Ni1, Ni2 and Ge, a coarser mesh of k-points may change the gradient by up to a quarter, or by 0.04 × 10²¹ V/m² where it is small.", "The remaining notes are on the crystal's structure and ground state.", "Another structure of this formula, one from Alexandria in space group P4/mmm, lies 6 meV per atom below the crystal.", "The magnetic order is undecided, since the lowest states are too close to rank with confidence."]}, "run_times": {"this_property": ["Our DFT code, r²SCAN single point with electric field gradients, 2 runs (8 atoms, spin-polarised): 59 s (1,944 k-points) and 3.4 min (4,608 k-points) on 16 vCPUs (Intel Xeon).", "Our DFT code, r²SCAN single point (8 atoms, 1,024 k-points, spin-polarised): 4.0 min on 4 vCPUs (Intel Xeon).", "Together these used 86 vCPU-minutes."]}}